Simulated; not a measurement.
{"formula": "Na3Fe2S4", "space_group": "Pnma", "property": "relaxed structure and formation energy", "method": {"name": "r²SCAN", "program": "dft", "known_error": "On compounds other than oxides and halides in our tests, it missed measured formation enthalpies by 0.06 eV per atom and volumes by 1.6% on average. Its competing phases and elements may have used any of our builds. Put on one zero, their energies agreed within 0.13 meV per atom in nine of ten, but about one magnetic run in fifty ended in another state."}, "notes": ["A learned potential took the relaxation's first steps, and DFT finished it. No distortion of lower symmetry was looked for, except any that an order of spins or orbitals brings, so the crystal may be unstable against one.", "The hull is built from a list of measured and predicted phases of these elements, in the same method. Most of those were relaxed by a learned potential and then loosely by DFT, which in a few left the potential's cell as it was.", "In our tests the cohesive energies of 22 transition metals missed by 0.4 eV per atom on average, and a compound carries its elements' errors in proportion.", "A label such as Na1 counts that element's sites, in the structure's order.", "The formation energy is relative to bcc Na, ferromagnetic bcc Fe and orthorhombic S₈.", "A real form can lie above another if it is made at high pressure or temperature. DFT can also misrank two forms, as r²SCAN puts rutile above anatase, and hcp Co above bcc.", "r²SCAN can choose the wrong magnetic order, or give one to a crystal that really has none."], "caution": "Some of these results are doubtful; see the notes after them.", "values": {"formation_energy_eV_per_atom": -1.039, "energy_above_hull_meV_per_atom": 8, "cohesive_energy_eV_per_atom": 3.75, "band_gap_eV": 1.31, "gap_is_direct": false, "least_direct_gap_eV": 1.38, "density_g_per_cm3": 2.75, "volume_Å3_per_atom": 20.72, "magnetic_order": "antiferromagnetic", "kind_of_order_is_decided_in_this_method": true, "net_moment_μB_per_formula_unit": 0.0, "dimensions_of_bonding": 3, "is_polar": false, "nearest_neighbours_Å": {"Fe–S": 2.27, "Na–S": 2.81}, "neighbours": {"Na1": "6 S at 2.81 to 3.00 Å [NaS₆ octahedron, angles 82 to 96°]", "Na2": "6 S (5 at 2.81 to 3.05 and 1 at 3.58 Å), 1 Na at 3.46 Å and 2 Fe at 3.46 and 3.49 Å [1 more S at 3.90 Å]", "Fe": "4 S at 2.27 to 2.32 Å and 2 Fe at 2.68 and 2.74 Å [FeS₄ tetrahedron, angles 102 to 113°]", "S1": "2 Fe at 2.29 Å (74° apart) and 4 Na (1 at 2.81, 1 at 2.84 and 2 at 3.05 Å)", "S2": "2 Fe at 2.27 Å (74° apart) and 4 Na (2 at 2.81 and 2 at 2.90 Å)", "S3": "2 Fe at 2.28 and 2.32 Å (71° apart) and 5 Na (4 at 2.85 to 3.00 and 1 at 3.58 Å)"}, "shortest_distances_of_other_pairs_Å": {"Na–Na": 3.33}, "lowest_mixture_of_other_formulas": [{"formula": "Na2FeS2", "space_group": "Ibam", "share_of_atoms": 0.556, "formation_energy_eV_per_atom": -1.056, "structure_is_from": "OQMD"}, {"formula": "NaFeS2", "space_group": "P-1", "share_of_atoms": 0.444, "formation_energy_eV_per_atom": -0.913, "structure_is_from": "our own calculations"}], "energy_above_that_mixture_meV_per_atom": -46}, "measured": ["Measured at an unlisted temperature: a = 6.633 Å, b = 10.675 Å and c = 10.677 Å (Monatshefte für Chemie 112, 83, 1981; COD 1524709). The relaxed volume is 1.3% smaller. In the measured cell, the relaxed fractional coordinates put every atom within 0.08 Å of its measured place.", "Measured: density 2.71 g/cm³ (X-ray density, X-ray diffraction).", "Measured: volume 21.00 Å³/atom (diffraction)."], "structure": {"cell": {"a": 6.623, "b": 10.546, "c": 10.68}, "sites": [["Na", "4c", 0.0793, 0.25, 0.2343], ["Na", "8d", 0.0334, 0.086, 0.853], ["Fe", "8d", 0.0442, 0.1202, 0.5306], ["S", "4c", 0.2985, 0.25, 0.463], ["S", "4c", 0.3677, 0.25, 0.8398], ["S", "8d", 0.1671, 0.555, 0.6306]], "relaxed_in": "r²SCAN", "before_relaxation": {"source": "a measured one from the Crystallography Open Database", "space_group": "Pnma", "cell": {"a": 6.633, "b": 10.675, "c": 10.677}, "sites": [["Na", "4c", 0.0813, 0.25, 0.2326], ["Na", "8d", 0.0426, 0.0852, 0.8572], ["Fe", "8d", 0.0469, 0.1214, 0.5314], ["S", "4c", 0.3001, 0.25, 0.4604], ["S", "4c", 0.3731, 0.25, 0.8361], ["S", "8d", 0.1708, 0.5545, 0.6269]]}}, "notes_on_the_results": {"notes": ["Through its 6 S, Na1 shares faces with 2 Na, edges with 4 Na and 2 Fe, and corners with 8 Na (Na–S–Na 103 to 145°) and 8 Fe. Through its 6 S, Na2 shares a face with 1 Na, edges with 5 Na and 3 Fe, and corners with 8 Na (Na–S–Na 103 to 152°) and 6 Fe. Through its 4 S, Fe shares edges with 4 Na and 2 Fe, and corners with 10 Na.", "The crystal lies 8 meV per atom above another structure of this formula, one from our own calculations in space group C2/c. That structure has a formation energy of −1.047 eV per atom and 20.6 Å³ per atom, and is listed with 18 atoms in its primitive cell. On its own mesh of k-points, that structure's gap is 1.2 eV in r²SCAN (a full calculation may find another magnetic order, and a gap that differs by about 1 eV).", "The relaxed crystal is itself among the listed phases, one from the Materials Project, and the Materials Project or the COD lists a sample in its space group.", "The band gap is indirect, from the zone-boundary point k = (0.5, 0.5, 0.5) to Γ. The least direct gap lies at the zone-boundary point k = (0, 0.5, 0). Here k is in the reciprocal axes of the conventional cell.", "Without a U, the gap in r²SCAN of a compound with moments on an open d shell can be several times too narrow."]}, "run_times": {"relaxation_and_ground_state": ["The learned potential PET-OMat, first guess at the structure, which DFT may not use (36 atoms): 12 s on 4 vCPUs (AMD EPYC).", "r²SCAN single point, 38 runs (spin-polarised): from 13 s to 46 s (both of those: 36 atoms, 24 k-points, light settings) on 16 vCPUs (AMD EPYC), summing to 17 min.", "r²SCAN single point (36 atoms, 24 k-points, light settings): 20 s on 4 vCPUs (AMD EPYC).", "r²SCAN relaxation, 6 runs (36 atoms, spin-polarised): from 33 s (16 k-points, 6 steps) to 86 s (24 k-points, 6 steps) on 16 vCPUs (AMD EPYC), summing to 5.4 min.", "r²SCAN single point with band energies, 3 runs (36 atoms, 54 k-points, spin-polarised): from 28 s (bands at 10 k-points) to 71 s (bands at 59 k-points) on 16 vCPUs (AMD EPYC), summing to 2.7 min.", "Together these used 6.7 vCPU-hours."]}}